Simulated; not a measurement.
{"formula": "Ba2ScSnO6", "space_group": "Fm-3m", "property": "magnetic ground state among collinear orders", "method": {"name": "r²SCAN", "program": "dft", "known_error": "On oxides and halides that come out as metals without a U in our tests, it told rightly whether a magnet has a net moment or is an antiferromagnet in 25 of 44, and gave moments to 32 of 38 that have no magnetic order. Its competing phases and elements may have used any of our builds. Put on one zero, their energies agreed within 0.13 meV per atom in nine of ten, but about one magnetic run in fifty ended in another state."}, "notes": ["The moments are spins alone, and a site's is that within a sphere whose radius is about 0.4 of its atom's shortest bond.", "The values with spin–orbit coupling rest on a further run, with no atom moved and the spins started along c. All the others leave it out.", "r²SCAN can give a metal moments that are too large, or that the real one lacks, and can choose the wrong order."], "caution": "Some of these results are doubtful; see the notes after them.", "structure": {"cell": {"a": 8.316}, "sites": [["Ba", "8c", 0.25, 0.25, 0.25], ["Sc", "4a", 0, 0, 0], ["Sn", "4b", 0.5, 0.5, 0.5], ["O", "24e", 0.2522, 0, 0]], "relaxed_in": "r²SCAN", "starting_structure": "a calculated one from the Alexandria database"}, "values": {"magnetic_order": "ferromagnetic", "kind_of_order_is_decided_in_this_method": true, "net_moment_μB_per_formula_unit": 1.0, "magnetisation_T": 0.081, "site_moments_μB": {"O": 0.17}, "spin_polarisation_at_fermi_level_percent": -99, "whole_band_gap_of_the_insulating_spin_eV": 5.34, "with_spin_orbit": {"sizes_of_spin_moments_μB": {"O": 0.17}, "net_spin_moment_μB_per_formula_unit": 1.0}, "without_it_on_the_same_k_points": {"sizes_of_spin_moments_μB": {"O": 0.17}, "net_spin_moment_μB_per_formula_unit": 1.0}, "list_of_orders": [{"order": "parallel spins", "energy_meV_per_magnetic_atom": 0}, {"order": "no moments", "energy_meV_per_magnetic_atom": 7.6}]}, "ground_state": {"method": "r²SCAN", "program": "dft", "energy_above_hull_meV_per_atom": 24}, "notes_on_the_results": {"notes": ["By their coarse meshes of k-points, the list's energies can be several meV off.", "The polarisation is averaged over about 0.1 eV, and is negative since it favours the minority spin.", "This is the lowest state found from eight collinear starts. The list's distances and energies, per O, are from rougher runs with fewer k-points, on the structure relaxed from parallel spins. With the full k-points, and relaxed only where that promised a gain, the best other state lies 6.9 meV per O higher.", "It is a half-metal, with its gap in the majority spin. The crystal's carriers and moments are those of holes in its anions' p bands. A functional without exact exchange spreads such holes too far, and so can a hybrid on the same symmetric structure. A real crystal would probably trap them, on single anions or in bonds between two, and not be a magnetic metal."]}}